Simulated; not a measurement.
{"series": "Crystals of M(C9H15O2)3 (C9H15O2 is CCCCC(C(C)=O)=C(C)[O-])", "what_changes": "the metal M, or the crystal's form", "about": "These values are gathered from the members' own records, and the series may have further members that aren't given here. A pair of members is compared in the methods that have both. The methods disagree on it if two put it in opposite orders, each by more than any stated margin, and it's otherwise too close to tell if one is within that margin. Signs are counted likewise. A percentage is null where the mean size is within the margin. Agreement between methods doesn't show that they're right.", "quantities": [{"quantity": "the static energy of sublimation, in kJ/mol", "methods_and_checks": ["Plane-wave PAW DFT in VASP 6.6.1, at 520 eV, without spin–orbit coupling. rev-vdW-DF2 relaxed the crystal, with its cell and in its starting symmetry unless a mode at Γ proved clearly unstable, and the free molecule. r²SCAN-D4, r²SCAN+rVV10 and, in all but the dearest crystals, PBE0-D4 are single points on those structures. The compound is taken to stay this crystal and to evaporate whole: melting, other crystal forms, the loss of a ligand and decomposition weren't calculated, so a value doesn't show that it can be sublimed. In a check against measurements, rev-vdW-DF2 met our marks for enthalpies and temperatures, but missed our mark for changes between like compounds. They're mostly halides, carbonyls, cyclopentadienyls and β-diketonates, with no amide or alkoxide. Some vibrations, single points and gases' shapes were redone after its first scores. On 69 measured crystals the enthalpy's mean error was 13% in rev-vdW-DF2, 13% in r²SCAN-D4, 19% in r²SCAN+rVV10 and 11% in PBE0-D4, with biases of +8%, +3%, +17% and +3%. Part of that is the measurements', as two of one compound differ by 13% on average, in the 39 that have several. In rev-vdW-DF2 the change between 92 like pairs was off by 14 kJ/mol (81% of its mean size), with the right sign in 40 of the 53 changes of 10 kJ/mol or more. On 29, the kelvins at which a measured pressure is reached were off by 8%, 12%, 8% and 12%, in that order of methods, and the pressures by a mean 1.0, 1.6, 1.0 and 1.7 powers of ten. For the 16 metal-organics, hypothetical packings included, log10 of the calculated pressure over the measured one averaged +1.2, +1.9, +0.1 and +2.4, and 9 M(acac)3's entropies of sublimation were 12 to 20% too high, which r²SCAN+rVV10's high enthalpies offset. Hypothetical packings were off by 24% in 25 enthalpies and 15% in 6 temperatures, in rev-vdW-DF2. The worst temperature, ZrBr4's, was off by -44%."], "members": [{"member": "Al(C9H15O2)3 in P-1, hypothetical, packed as its analogue in COD 4345632", "rev-vdW-DF2": 201.1, "r²SCAN-D4": 179.8, "r²SCAN+rVV10": 207.4, "PBE0-D4": 167.0}, {"member": "Sc(C9H15O2)3 in P-1, hypothetical, packed as its analogue in COD 4345632", "rev-vdW-DF2": 195.3, "r²SCAN-D4": 175.3, "r²SCAN+rVV10": 200.8, "PBE0-D4": 165.6}, {"member": "Cr(C9H15O2)3 in P-1, hypothetical, packed as its analogue in COD 4345632", "rev-vdW-DF2": 201.8, "r²SCAN-D4": 182.3, "r²SCAN+rVV10": 209.3, "PBE0-D4": 170.5}, {"member": "Fe(C9H15O2)3 in P-1, hypothetical, packed as its analogue in COD 4345632", "rev-vdW-DF2": 195.1, "r²SCAN-D4": 176.5, "r²SCAN+rVV10": 203.0, "PBE0-D4": 166.2}, {"member": "Co(C9H15O2)3 in P-1, COD 4345632", "note": "One k-point may be too few for the crystal's vibrations (its gap is 2.0 eV, and their cell has forces of up to 0.06 eV/Å), so the entropy and its lowest modes are less sure. Free Co(C9H15O2)3 has 1 mode under 15 cm⁻¹ in size. Unless it's only a group's turning, such a mode swings too far in the harmonic model, and each may overstate the pressure two to four times.", "rev-vdW-DF2": 202.0, "r²SCAN-D4": 179.6, "r²SCAN+rVV10": 209.1, "PBE0-D4": 167.2}, {"member": "Ga(C9H15O2)3 in P-1, hypothetical, packed as its analogue in COD 4345632", "rev-vdW-DF2": 199.6, "r²SCAN-D4": 179.1, "r²SCAN+rVV10": 205.2, "PBE0-D4": 168.9}, {"member": "Ru(C9H15O2)3 in P-1, hypothetical, packed as its analogue in COD 4345632", "rev-vdW-DF2": 204.0, "r²SCAN-D4": 184.4, "r²SCAN+rVV10": 212.1, "PBE0-D4": 172.9}, {"member": "Rh(C9H15O2)3 in P-1, hypothetical, packed as its analogue in COD 4345632", "rev-vdW-DF2": 205.6, "r²SCAN-D4": 183.8, "r²SCAN+rVV10": 211.4, "PBE0-D4": 173.5}, {"member": "In(C9H15O2)3 in P-1, hypothetical, packed as its analogue in COD 4345632", "rev-vdW-DF2": 195.4, "r²SCAN-D4": 174.1, "r²SCAN+rVV10": 200.2, "PBE0-D4": 165.3}, {"member": "Ir(C9H15O2)3 in P-1, hypothetical, packed as its analogue in COD 4345632", "rev-vdW-DF2": 204.0, "r²SCAN-D4": 179.6, "r²SCAN+rVV10": 208.8, "PBE0-D4": 169.9}], "agreement": {"margin": 2.0, "all methods": {"on_each_member's_sign": {"agree": 10, "disagree": 0}, "on_each_pair's_order": {"agree": 21, "disagree": 1, "too_close_to_tell": 23}}, "r²SCAN-D4 against rev-vdW-DF2": {"on_each_member's_sign": {"agree": 10, "disagree": 0}, "on_each_pair's_order": {"agree": 28, "disagree": 1, "too_close_to_tell": 16}, "mean_difference": -20.9, "mean_absolute_difference_as_percent_of_the_mean_size": 10.4, "mean_absolute_difference_in_changes_between_members_as_percent_of_their_mean_size": 42.8}, "r²SCAN+rVV10 against rev-vdW-DF2": {"on_each_member's_sign": {"agree": 10, "disagree": 0}, "on_each_pair's_order": {"agree": 31, "disagree": 0, "too_close_to_tell": 14}, "mean_difference": 6.34, "mean_absolute_difference_as_percent_of_the_mean_size": 3.2, "mean_absolute_difference_in_changes_between_members_as_percent_of_their_mean_size": 32.2}, "PBE0-D4 against rev-vdW-DF2": {"on_each_member's_sign": {"agree": 10, "disagree": 0}, "on_each_pair's_order": {"agree": 23, "disagree": 0, "too_close_to_tell": 22}, "mean_difference": -31.7, "mean_absolute_difference_as_percent_of_the_mean_size": 15.8, "mean_absolute_difference_in_changes_between_members_as_percent_of_their_mean_size": 52.5}}}]}